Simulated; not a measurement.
{"formula": "Zn5In2Te8", "space_group": "I-4m2", "property": "refractive index and optical absorption", "method": {"name": "r²SCAN+rVV10 by independent particles, moved to HSE06's gap, without excitons, local fields, phonons or spin–orbit coupling", "program": "dft", "known_error": "In our tests on 54 crystals with direct gaps over 1.2 eV, it missed the refractive index measured below the gap by 3% on average, while Abbe numbers were about a quarter too high, and absorption near the edge was often only half the measured."}, "notes": ["The onsets share the error of HSE06's gap. In our tests on 150 semiconductors to which it gave 1 to 4 eV, HSE06 missed the measured gap by 0.3 eV on average, and was up to about 1 eV too narrow in ionic ones.", "The remaining notes are on the crystal's structure and ground state.", "Without spin–orbit coupling, a narrow gap in r²SCAN+rVV10 of a compound of Sb, Te, Hg or Tl can be too wide as well as too narrow.", "With spin–orbit coupling a gap in r²SCAN+rVV10 is usually too narrow, so it needn't be nearer the real one than the gap without."], "caution": "Some of these results are doubtful; see the notes after them.", "structure": {"cell": {"a": 8.651, "c": 12.271}, "sites": [["Zn", "2a", 0, 0, 0], ["Zn", "8h", 0.2364, 0.7364, 0.25], ["In", "4f", 0, 0.5, 0.0122], ["Te", "8i", 0.2212, 0, 0.6216], ["Te", "8i", 0.243, 0, 0.1309]], "relaxed_in": "r²SCAN+rVV10", "starting_structure": "a calculated one, made by putting other elements into a structure from the Materials Project or the Crystallography Open Database and relaxing it with the learned potential PET-OMat"}, "values": {"refractive_index_at_long_wavelengths": 2.86, "electronic_permittivity": 8.2, "refractive_index_at_589_nm": 3.23, "refractive_index_at_589_nm_by_polarisation": {"across c": 3.25, "along c": 3.18}, "birefringence_at_long_wavelengths": 0.033, "birefringence_at_589_nm": 0.067, "abbe_number": null, "onset_of_direct_absorption_at_1_per_μm_eV": 1.6, "onset_above_band_gap_eV": 0.12, "onset_of_direct_absorption_at_10_per_μm_eV": 2.63, "direct_absorption_at_589_nm_per_μm": 3.0, "efficiency_of_an_ideal_solar_cell_0.5_μm_thick_by_direct_absorption_percent": 27.3}, "ground_state": {"method": "r²SCAN+rVV10", "program": "dft", "energy_above_hull_meV_per_atom": 10, "magnetic_order": "none"}, "notes_on_the_results": {"notes": ["Every transition is moved up by 0.37 eV, which makes the least direct gap 1.48 eV, as in HSE06. That is also its band gap.", "The transition across r²SCAN+rVV10's least direct gap, at Γ, is allowed: its Kane energy 2|p|²/m is 1.52 eV, as a mean over polarisations (0.00 across c and 4.6 along c). That is summed over the 2 transitions within about 0.03 eV of the lowest. Another strong transition lies only 0.09 eV higher, and isn't counted.", "The polarisations' onsets lie close together: their spread, from where one reaches 1 per μm to where all do, is 0.07 eV.", "Up to 8 eV, the mean ε₂, smoothed, has a peak of 15 at 5.1 eV.", "Light of 589 nm lies above the direct gap, so the index there is the real part of a complex one, which we haven't tested and which can change fast with the wavelength. The mean index rises by 0.3466 from 656 to 486 nm, for an Abbe number of 6.4, which doesn't count, since the crystal absorbs at or near those wavelengths.", "Sunlight (AM1.5G) offers 29.6 mA/cm² above the band gap of 1.48 eV, of which a film 500 nm thick on a mirror, with no reflection at its front, absorbs 25.2. With only the radiative loss of a perfect absorber with that gap, a film's efficiency would be 27.3%.", "Spin–orbit coupling, which is left out, narrows the least direct gap by 0.26 eV, and may move the onsets by as much. The absorption at 589 nm could then be much stronger."]}, "run_times": {"this_property": ["HSE06 single point with band energies (15 atoms, 75 k-points, bands at 1 k-point): 47 s on 32 vCPUs (AMD EPYC).", "r²SCAN+rVV10 single point with independent-particle optics, 2 runs (15 atoms, 75 k-points): 55 s (1 k-point for the optics, 25 empty bands) and 16 min (81 empty bands) on 4 vCPUs (AMD EPYC).", "Together these used 94 vCPU-minutes."]}}